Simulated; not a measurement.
{"formula": "SrZrO3", "space_group": "P4/mbm", "property": "relaxed structure and formation energy", "method": {"name": "r²SCAN", "program": "dft", "known_error": "On oxides and halides in our tests, it missed measured formation enthalpies by 0.07 eV per atom and volumes by 1% on average. Its competing phases and elements may have used one too. Put on one zero, their energies agreed within 0.13 meV per atom in nine of ten, but about one magnetic run in fifty ended in another state."}, "notes": ["A learned potential took the relaxation's first steps, and DFT finished it. No distortion of lower symmetry was looked for, except any that an order of spins or orbitals brings, so the crystal may be unstable against one.", "The hull is built from a list of measured and predicted phases of these elements, in the same method. Most of those were relaxed by a learned potential and then loosely by DFT, which in a few left the potential's cell as it was.", "In our tests the cohesive energies of 22 transition metals missed by 0.4 eV per atom on average, and a compound carries its elements' errors in proportion.", "A label such as O1 counts that element's sites, in the structure's order.", "The formation energy is relative to fcc Sr (ferromagnetic in r²SCAN, unlike the real metal; the moments lower that metal by about 8 meV per Sr atom), ω-Zr (lower in r²SCAN than its usual form) and O₂ molecules.", "The gap in r²SCAN is typically 20 to 30% too narrow, by our tests."], "structure": {"cell": {"a": 5.775, "c": 4.185}, "sites": [["Sr", "2c", 0, 0.5, 0.5], ["Zr", "2a", 0, 0, 0], ["O", "2b", 0, 0, 0.5], ["O", "4g", 0.1941, 0.6941, 0]], "relaxed_in": "r²SCAN", "before_relaxation": {"source": "a calculated one from the Materials Project", "space_group": "P4/mbm", "cell": {"a": 5.783, "c": 4.185}, "sites": [["Sr", "2c", 0, 0.5, 0.5], ["Zr", "2a", 0, 0, 0], ["O", "2b", 0, 0, 0.5], ["O", "4g", 0.1957, 0.6957, 0]]}}, "values": {"formation_energy_eV_per_atom": -3.575, "energy_above_hull_meV_per_atom": 17, "cohesive_energy_eV_per_atom": 6.78, "band_gap_eV": 3.84, "gap_is_direct": false, "least_direct_gap_eV": 4.03, "density_g_per_cm3": 5.4, "volume_Å3_per_atom": 13.96, "magnetic_order": "none", "dimensions_of_bonding": 3, "is_polar": false, "nearest_neighbours_Å": {"Zr–O": 2.09, "Sr–O": 2.62}, "neighbours": {"Sr": "12 O (4 at 2.62, 4 at 2.89 and 4 at 3.26 Å)", "Zr": "6 O at 2.09 Å [ZrO₆ octahedron]", "O1": "2 Zr at 2.09 Å (180° apart) and 4 Sr at 2.89 Å", "O2": "2 Zr at 2.09 Å (155° apart) and 4 Sr (2 at 2.62 and 2 at 3.26 Å)"}, "shortest_distances_of_other_pairs_Å": {"Sr–Zr": 3.57}, "lowest_mixture_of_other_formulas": [{"formula": "Sr4Zr3O10", "space_group": "Pbca", "share_of_atoms": 0.773, "formation_energy_eV_per_atom": -3.515, "structure_is_from": "the Materials Project"}, {"formula": "Sr2Zr7O16", "space_group": "R-3", "share_of_atoms": 0.227, "formation_energy_eV_per_atom": -3.688, "structure_is_from": "the Materials Project"}], "energy_above_that_mixture_meV_per_atom": -21}, "measured": ["Measured on SrZrO3 (perovskite, Pnma): density 5.458 g/cm³ (from unit-cell volume).", "Measured on SrZrO3 (Pnma): density 5.48 g/cm³.", "Measured on SrZrO3 (orthorhombic perovskite, Pnma): formation enthalpy -1768 kJ/mol (powder, 298.15 K, emf third-law analysis combined with binary oxide data).", "Measured on SrZrO3 (Pnma): formation enthalpy -422.6 kcal/mol (298 K).", "Measured on SrZrO3 (Pnma): formation enthalpy -1778.2 kJ/mol (298 K).", "Measured on SrZrO3 (Pnma): volume 13.79 Å³/atom (diffraction)."], "notes_on_the_results": {"notes": ["Through its 12 O, Sr shares faces with 6 Sr and 8 Zr, and corners with 12 Sr. Through its 6 O, Zr shares faces with 8 Sr, and corners with 6 Zr (Zr–O–Zr 155 to 180°).", "The crystal lies 17 meV per atom above another structure of this formula, a measured one (COD 1528398) in space group Pnma. That structure has a formation energy of −3.592 eV per atom and 13.9 Å³ per atom, and is listed with 20 atoms in its primitive cell. On its own mesh of k-points, that structure's gap is 4.3 eV in r²SCAN.", "No moments survive from a start with parallel spins.", "The band gap is indirect, from Z to Γ. The least direct gap lies at Γ."]}, "run_times": {"relaxation_and_ground_state": ["The learned potential PET-MAD, first guess at the structure, which DFT may not use (10 atoms): 13 s on 4 vCPUs (AMD EPYC).", "r²SCAN single point, 2 runs (10 atoms): 8 s (72 k-points, spin-polarised) and 10 s (300 k-points) on 4 vCPUs (AMD EPYC).", "r²SCAN relaxation (10 atoms, 72 k-points, 5 steps): 9 s on 4 vCPUs (AMD EPYC).", "r²SCAN single point with band energies, 4 runs (10 atoms, 72 k-points): from 6 s (bands at 7 k-points) to 11 s (bands at 66 k-points) on 4 vCPUs (AMD EPYC), summing to 33 s.", "Together these used 4.9 vCPU-minutes."]}}